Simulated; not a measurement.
{"formula": "CrWO3", "space_group": "P2_1/c", "property": "effective masses", "method": {"name": "r²SCAN+U without spin–orbit coupling or phonons, as the bare bands' conductivity masses, averaged over each edge's carriers at 300 K", "program": "The DFT code and BoltzTraP2 26.3.1"}, "notes": ["A carrier's mass is the harmonic mean over directions.", "The distance to the next band is the least at one k-point, among the states within 0.1 eV of the edge.", "Spin–orbit coupling on its heavy atoms can change the masses markedly.", "The moments are held in their order, which a real crystal may have lost at 300 K. Another order, even of nearly the same energy, can halve or double a heavy mass.", "Values are capped at 50 mₑ. A heavier mass is only rough, and the interpolation's noise can make it far too light.", "These masses can depend strongly on the U, and with the same U two codes differed by a quarter in one of our tests. Real carriers in such a crystal may hop as small polarons, which are left out.", "The remaining notes are on the crystal's structure and ground state.", "The gap in r²SCAN+U may be too narrow, but a U on Mo or W can also open a gap in a crystal that is really a metal.", "The magnetic orders were compared without spin–orbit coupling, which is strong on W, and can change which is lowest.", "r²SCAN+U can choose the wrong magnetic order, or give one to a crystal that really has none."], "caution": "Some of these results are doubtful; see the notes after them.", "values": {"electron_mass_mₑ": 3.5, "electron_masses_by_direction_mₑ": {"along c": 1.6, "along b": 4.4, "normal to the bc plane": "over 50"}, "electron_density_of_states_mass_mₑ": 6.7, "effective_density_of_conduction_states_at_300_K_per_cm3": 4.3e+20, "distance_to_the_next_conduction_band_of_its_spin_eV": 0.0, "hole_mass_mₑ": 15, "hole_masses_by_direction_mₑ": {"along b": 6.2, "at 2° from c": 27, "at 2° from the normal to the bc plane": "over 50"}, "hole_density_of_states_mass_mₑ": 16, "effective_density_of_valence_states_at_300_K_per_cm3": 1.6e+21, "distance_to_the_next_valence_band_of_its_spin_eV": 0.0}, "structure": {"cell": {"a": 5.696, "b": 5.308, "c": 7.491, "beta": 97.8}, "sites": [["Cr", "4e", 0.1031, 0.2483, 0.0734], ["W", "4e", 0.283, 0.7411, 0.2625], ["O", "4e", 0.0685, 0.0749, 0.3329], ["O", "4e", 0.2246, 0.579, 0.5112], ["O", "4e", 0.3951, 0.091, 0.6663]], "relaxed_in": "r²SCAN+U (U = 1 eV on Cr and 3 eV on W)", "starting_structure": "a calculated one from the Open Quantum Materials Database"}, "ground_state": {"method": "r²SCAN+U", "program": "dft", "energy_above_hull_meV_per_atom": 266, "magnetic_order": "antiferromagnetic"}, "notes_on_the_results": {"notes": ["Electrons: 1.61 mₑ along c, 4.42 along b and 280 normal to the bc plane, with a harmonic mean of 3.52. Their density-of-states mass, with all bands and valleys, is 6.68 mₑ. At the edge's own wavevector, the next band of its spin lies 0.03 eV higher. Among the states within 0.1 eV of the edge, that vertical distance falls to zero.", "Holes: 6.19 mₑ along b, 27.3 at 2° from c and 120 at 2° from the normal to the bc plane, with a harmonic mean of 14.5. Their density-of-states mass, with all bands and valleys, is 15.7 mₑ. Two bands of one spin meet at the edge.", "The magnetic cell is twice as large as the crystal's primitive cell. That folds the bands, so the next band can be the same one, brought from another wavevector.", "The remaining notes are on the crystal's structure and ground state.", "The crystal's relaxation began in space group R-3c with 10 atoms in the primitive cell, and didn't keep that symmetry.", "The lowest calculated mixture of competing phases rests on the fitted energy of W, with which that metal's compounds are usually off by 0.1 eV for each of its atoms, and seldom by over 0.3. Alloys and other metal-rich compounds of W are left out in r²SCAN+U, and one of them might lower the mixture.", "Against the structure on which the magnetic orders were first compared, the lowest one's relaxation strains the crystal by up to 6.2% and shifts atoms by up to 1.07 Å."], "on_the_method": {"known_error": "We have no test on magnets or on bands as narrow as its electrons' and holes', whose masses depend strongly on the functional and the U, and whose real carriers often hop as small polarons."}}, "run_times": {"this_property": ["r²SCAN+U single point with band energies, 6 runs (40 atoms, 105 k-points, spin-polarised): from 34 s (bands at 1 k-point) to 3.9 min (bands at 320 k-points) on 16 vCPUs (AMD EPYC), summing to 15 min.", "BoltzTraP2, band interpolation and Boltzmann transport (40 atoms, 16 bands, 519 irreducible k-points): 6 s on 4 vCPUs (Intel Xeon).", "Together these used 4.0 vCPU-hours."]}}